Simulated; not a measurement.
{"formula": "Mg3Te2Se", "space_group": "Cc", "property": "relaxed structure and formation energy", "method": {"name": "r²SCAN+rVV10", "program": "dft", "known_error": "On compounds with a large volume per atom in our tests, it missed measured formation enthalpies by 0.06 eV per atom and volumes by 1.7% on average. Its competing phases and elements may have used one too. Put on one zero, their energies agreed within 0.13 meV per atom in nine of ten, but about one magnetic run in fifty ended in another state."}, "notes": ["A learned potential took the relaxation's first steps, and DFT finished it. No distortion of lower symmetry was looked for, except any that an order of spins or orbitals brings, so the crystal may be unstable against one.", "The values with spin–orbit coupling rest on a further run, with no atom moved. All the others leave it out.", "The hull is built from a list of measured and predicted phases of these elements, in the same method. Most of those were relaxed by a learned potential and then loosely by DFT, which in a few left the potential's cell as it was.", "A label such as Mg1 counts that element's sites, in the structure's order.", "The formation energy is relative to hcp Mg, trigonal Te and trigonal Se.", "Our list of phases has no other structure of this formula, so none was compared.", "The gap in r²SCAN+rVV10 is typically 20 to 30% too narrow, by our tests.", "With spin–orbit coupling a gap in r²SCAN+rVV10 is usually too narrow, so it needn't be nearer the real one than the gap without."], "values": {"formation_energy_eV_per_atom": -1.159, "energy_above_hull_meV_per_atom": 18, "cohesive_energy_eV_per_atom": 3.35, "band_gap_eV": 2.94, "gap_is_direct": true, "least_direct_gap_eV": 2.94, "density_g_per_cm3": 3.67, "volume_Å3_per_atom": 30.73, "magnetic_order": "none", "formation_energy_with_spin_orbit_eV_per_atom": -1.152, "band_gap_with_spin_orbit_eV": 2.75, "least_direct_gap_with_spin_orbit_eV": 2.75, "dimensions_of_bonding": 3, "is_polar": true, "nearest_neighbours_Å": {"Mg–Se": 2.58, "Mg–Te": 2.77}, "neighbours": {"Mg1": "2 Se at 2.59 and 2.60 Å and 2 Te at 2.79 Å [MgSe₂Te₂ tetrahedron, angles 104 to 115°]", "Mg2": "1 Se at 2.58 Å and 3 Te (2 at 2.77 and 1 at 2.78 Å) [MgSeTe₃ tetrahedron, angles 105 to 114°]", "Mg3": "1 Se at 2.58 Å and 3 Te (1 at 2.77 and 2 at 2.78 Å) [MgSeTe₃ tetrahedron, angles 106 to 113°]", "Te1": "4 Mg (1 at 2.77, 2 at 2.78 and 1 at 2.79 Å)", "Te2": "4 Mg (2 at 2.77, 1 at 2.78 and 1 at 2.79 Å)", "Se": "4 Mg (2 at 2.58, 1 at 2.59 and 1 at 2.60 Å)"}, "lowest_mixture_of_other_formulas": [{"formula": "MgTe", "space_group": "P6_3mc", "share_of_atoms": 0.667, "formation_energy_eV_per_atom": -1.029, "structure_is_from": "the Materials Project"}, {"formula": "MgSe", "space_group": "Fm-3m", "share_of_atoms": 0.333, "formation_energy_eV_per_atom": -1.473, "structure_is_from": "the Materials Project"}], "energy_above_that_mixture_meV_per_atom": 18}, "structure": {"cell": {"a": 7.672, "b": 13.301, "c": 7.658, "beta": 109.33}, "sites": [["Mg", "4a", 0, 0.0735, 0], ["Mg", "4a", 0.0055, 0.239, 0.5225], ["Mg", "4a", 0.0302, 0.416, 0.023], ["Te", "4a", 0.3851, 0.0843, 0.1393], ["Te", "4a", 0.3874, 0.254, 0.6392], ["Se", "4a", 0.3868, 0.4202, 0.1406]], "relaxed_in": "r²SCAN+rVV10", "before_relaxation": {"source": "a calculated one from the Alexandria database", "space_group": "Cc", "cell": {"a": 7.762, "b": 13.468, "c": 7.741, "beta": 109.41}, "sites": [["Mg", "4a", 0, 0.0729, 0], ["Mg", "4a", 0.0058, 0.24, 0.522], ["Mg", "4a", 0.0296, 0.4155, 0.0219], ["Te", "4a", 0.3851, 0.0837, 0.138], ["Te", "4a", 0.3878, 0.2544, 0.6382], ["Se", "4a", 0.3868, 0.4194, 0.1397]]}}, "notes_on_the_results": {"notes": ["Through its 2 Te and 2 Se, Mg1 shares corners with 12 Mg (Mg–Se/Te–Mg 107 to 114°). Through their 3 Te and 1 Se, Mg2 and Mg3 each share corners with 12 Mg (Mg–Se/Te–Mg 106 to 114°).", "The relaxed crystal is itself among the listed phases, one from Alexandria.", "No moments survive from a start with parallel spins.", "The band gap is direct, at Γ."]}, "run_times": {"relaxation_and_ground_state": ["The learned potential PET-MAD, first guess at the structure, which DFT may not use (12 atoms): 11 s on 4 vCPUs (Intel Xeon).", "r²SCAN+rVV10 single point, 3 runs (12 atoms): from 16 s (3×3×3 k-mesh) to 28 s (5×5×5 k-mesh) on 4 vCPUs, summing to 69 s.", "r²SCAN+rVV10 relaxation (12 atoms, 3×3×3 k-mesh, 4 steps): 11 s on 4 vCPUs (AMD EPYC 9R45).", "r²SCAN+rVV10 single point with band energies, 2 runs (12 atoms, 3×3×3 k-mesh): 24 s (bands at 13 k-points) and 32 s (bands at 72 k-points) on 4 vCPUs (Intel Xeon).", "r²SCAN+rVV10+SOC single point with band energies (12 atoms, 3×3×3 k-mesh, bands at 9 k-points): 3 s on one H100 GPU.", "r²SCAN+rVV10+SOC single point with band energies (12 atoms, 3×3×3 k-mesh, with a search for the band edges over many further k-points): 20 s on 16 vCPUs (Intel Xeon).", "Together these used 15 vCPU-minutes and 3 s of an H100."]}}